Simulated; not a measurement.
{"material": "amorphous Be₀.₈Ca₀.₂O₁ on 4H-SiC", "family": "amorphous insulators on GaN and silicon carbide", "design": {"channel": "4H-SiC", "host": "Be", "guest": "Ca", "share": 0.2, "nitrogen": 0}, "what": "one cell of amorphous Be₀.₈Ca₀.₂O₁", "formula": "Be56Ca14O70", "method": "Quenched from the melt with the learned potential PET-MAD, which also gave the vibrations, and relaxed with its cell in r²SCAN (our DFT code). The gap with vibrations is from one snapshot, so its difference from the gap at rest is noisy. A gap is at Γ. It passes over one filled level for every 20 anions, and up to as many empty ones that are spread over fewer than ten atoms. The optical permittivity is from r²SCAN in VASP.", "check_against_measurements": {"summary": "Barriers for holes were compared with 18 photoemission values from three groups, mostly of simple oxides on GaN. A change of insulator within one group's values was 0.63 eV off, against 1.03 eV for predicting no change, but among the metal oxides alone it was hardly better than predicting no change. Barriers for electrons failed the same check (1.6 eV off, no better than no change), and oxynitrides, the interface's own dipole and the other properties are unchecked.", "properties": {"barrier for holes": {"bar": "missed, with an error in a change of 0.63 eV, where 0.5 was allowed and predicting no change gives 1.03", "least_change_taken_as_resolved": "0.65 eV"}}, "failed": {"barrier for electrons": "an error in a change of 1.63 eV, against a bar of 0.50 and 1.60 for predicting no change"}}, "known_limit": "Against 12 measured cases on GaN and SiC, ten of this method's conduction edges were within about 0.8 eV, as often high as low. MgO's was about 3 eV too low, and that of an oxide of Al and Ti 1.5 eV too high. So a change in the barrier for electrons between insulators was no better than predicting none.", "caveats": ["By our own rule, a cell is partly crystallised if its cations' strongest Bragg peak is over half a perfect crystal's. Glassy ones have 0.15 to 0.4 of it, and some lie between.", "The hybrid's gaps of these glasses can miss those of real films by about 2 eV either way. Silica's is 9.9 eV against a measured 8.9 (Afanas'ev and Stesmans, 2000), and MgO's barriers on GaN are 2.3 eV for holes and 0.1 for electrons, against a measured 1.2 and 2.8 (Supardan and colleagues, 2019)."], "quench_ps": 13.8, "partly_crystallised": false, "density_g_cm3": 2.56, "optical_permittivity_zz": 2.793, "gap_ev": {"r2scan": 4.596, "hse06": 5.682, "dielectric_dependent_pbe0": 7.437, "dielectric_dependent_pbe0_with_vibrations": 7.062}, "cations": {"Be": {"anions_around": 3.5, "median_bond_angstrom": 1.599}, "Ca": {"anions_around": 6.571, "median_bond_angstrom": 2.448}}, "largest_force_left_ev_angstrom": 0.367, "structure_from_learned_potential": {"lattice_angstrom": [[11.224, 0.0, 0.0], [0.0, 11.224, 0.0], [0.0, 0.0, 11.224]], "sites_fractional": [["O", 0.1271, 0.7751, 0.5096], ["O", 0.5426, 0.9419, 0.2615], ["Ca", 0.9396, 0.1338, 0.9315], ["Be", 0.8256, 0.698, 0.5279], ["O", 0.377, 0.8157, 0.8306], ["Be", 0.5676, 0.7068, 0.9804], ["O", 0.8838, 0.6451, 0.6385], ["O", 0.3652, 0.4418, 0.084], ["O", 0.1708, 0.1272, 0.4596], ["O", 0.5056, 0.7858, 0.081], ["Ca", 0.2014, 0.7348, 0.3181], ["O", 0.5352, 0.553, 0.5827], ["O", 0.8555, 0.6377, 0.018], ["Be", 0.1847, 0.235, 0.347], ["Be", 0.5355, 0.9554, 0.6292], ["Be", 0.6302, 0.2012, 0.0107], ["Ca", 0.3019, 0.3686, 0.902], ["O", 0.1096, 0.18, 0.8566], ["Be", 0.3054, 0.9489, 0.2321], ["O", 0.697, 0.709, 0.501], ["Be", 0.3693, 0.5462, 0.3277], ["Be", 0.8384, 0.5104, 0.0948], ["O", 0.1361, 0.4096, 0.7907], ["Be", 0.3346, 0.6804, 0.8631], ["O", 0.5566, 0.0994, 0.0648], ["Be", 0.0622, 0.2846, 0.7812], ["Be", 0.9412, 0.5366, 0.5679], ["O", 0.1658, 0.0245, 0.0326], ["Be", 0.1773, 0.1977, 0.5801], ["O", 0.5351, 0.1852, 0.3222], ["Ca", 0.2342, 0.6232, 0.6273], ["Be", 0.4612, 0.2923, 0.3856], ["O", 0.4239, 0.6163, 0.7699], ["O", 0.7321, 0.0619, 0.3308], ["Be", 0.8363, 0.9288, 0.8316], ["O", 0.4599, 0.3744, 0.7428], ["Be", 0.8892, 0.9974, 0.6404], ["O", 0.914, 0.3154, 0.8133], ["O", 0.3941, 0.9755, 0.6389], ["Be", 0.7245, 0.3586, 0.1304], ["O", 0.3269, 0.2833, 0.3662], ["Be", 0.5883, 0.6905, 0.5753], ["Be", 0.3449, 0.0838, 0.709], ["O", 0.6167, 0.7071, 0.2711], ["Be", 0.5583, 0.8085, 0.2068], ["O", 0.2884, 0.2042, 0.0095], ["Ca", 0.0128, 0.4878, 0.9338], ["O", 0.7399, 0.4824, 0.2007], ["O", 0.7556, 0.2524, 0.2176], ["Be", 0.2343, 0.12, 0.1121], ["Be", 0.1175, 0.4977, 0.4274], ["Ca", 0.4183, 0.2658, 0.144], ["Be", 0.6498, 0.8523, 0.7581], ["Be", 0.4953, 0.0423, 0.1719], ["Be", 0.1498, 0.0038, 0.3993], ["O", 0.9842, 0.7078, 0.1939], ["Be", 0.6758, 0.2139, 0.3263], ["O", 0.3098, 0.0398, 0.831], ["Be", 0.2603, 0.3898, 0.4431], ["Be", 0.828, 0.1337, 0.2415], ["Be", 0.7886, 0.3276, 0.877], ["O", 0.5966, 0.7726, 0.8645], ["Be", 0.1035, 0.8459, 0.6222], ["O", 0.8406, 0.0471, 0.76], ["O", 0.9036, 0.9221, 0.9526], ["Ca", 0.6917, 0.548, 0.3806], ["O", 0.1481, 0.1669, 0.2221], ["O", 0.7943, 0.4052, 0.0011], ["O", 0.5986, 0.3354, 0.0538], ["Be", 0.1876, 0.8949, 0.0496], ["Be", 0.989, 0.8147, 0.9333], ["Be", 0.5923, 0.0375, 0.3542], ["Be", 0.9098, 0.7676, 0.7066], ["O", 0.8595, 0.0723, 0.5307], ["O", 0.3113, 0.1921, 0.6359], ["Be", 0.6508, 0.441, 0.9606], ["Be", 0.0019, 0.8369, 0.4725], ["O", 0.8546, 0.4631, 0.4908], ["Ca", 0.5408, 0.5421, 0.1576], ["O", 0.3587, 0.0632, 0.1835], ["Ca", 0.9321, 0.3776, 0.3112], ["Be", 0.4782, 0.5112, 0.7093], ["Ca", 0.7425, 0.847, 0.3392], ["Be", 0.6116, 0.2452, 0.5586], ["O", 0.6083, 0.5761, 0.9785], ["O", 0.942, 0.1677, 0.3284], ["O", 0.9649, 0.8798, 0.6177], ["O", 0.7091, 0.238, 0.4644], ["Be", 0.8713, 0.9483, 0.0899], ["Be", 0.0189, 0.1267, 0.2185], ["Be", 0.5939, 0.3305, 0.7574], ["Be", 0.1393, 0.4008, 0.6471], ["O", 0.7193, 0.1886, 0.9043], ["O", 0.1984, 0.6449, 0.839], ["O", 0.679, 0.4141, 0.8206], ["Ca", 0.8673, 0.2847, 0.6076], ["Be", 0.1292, 0.7638, 0.8231], ["Ca", 0.7557, 0.6302, 0.8446], ["O", 0.787, 0.8233, 0.7586], ["Be", 0.3063, 0.9095, 0.7586], ["O", 0.6485, 0.2223, 0.6876], ["Be", 0.2962, 0.5557, 0.1011], ["O", 0.1273, 0.3581, 0.395], ["O", 0.9889, 0.7448, 0.817], ["Be", 0.8719, 0.7317, 0.1173], ["Ca", 0.482, 0.9613, 0.9288], ["O", 0.1814, 0.8531, 0.7276], ["O", 0.1543, 0.577, 0.0829], ["O", 0.2599, 0.9348, 0.3586], ["O", 0.9658, 0.4659, 0.135], ["O", 0.359, 0.6346, 0.2221], ["Be", 0.4842, 0.7487, 0.7718], ["O", 0.8081, 0.8489, 0.1506], ["Be", 0.3776, 0.3172, 0.6329], ["O", 0.5517, 0.7984, 0.6532], ["O", 0.9034, 0.7453, 0.4212], ["Be", 0.9477, 0.0695, 0.423], ["Be", 0.0452, 0.5718, 0.1742], ["O", 0.05, 0.5692, 0.3317], ["O", 0.0765, 0.5101, 0.5694], ["O", 0.3328, 0.6643, 0.0036], ["Be", 0.495, 0.4546, 0.4968], ["Be", 0.2148, 0.1129, 0.9199], ["Ca", 0.3733, 0.0742, 0.4587], ["O", 0.0741, 0.2688, 0.633], ["O", 0.5953, 0.0218, 0.501], ["O", 0.0206, 0.9558, 0.3972], ["O", 0.6107, 0.992, 0.7571], ["O", 0.2771, 0.8446, 0.1459], ["O", 0.4873, 0.4649, 0.3588], ["O", 0.2654, 0.5398, 0.414], ["O", 0.2794, 0.4055, 0.5879], ["Be", 0.1896, 0.6708, 0.9857], ["O", 0.494, 0.3153, 0.5258], ["Be", 0.9659, 0.6739, 0.3226], ["Be", 0.3717, 0.7425, 0.1118], ["Be", 0.6986, 0.1115, 0.7776], ["O", 0.9121, 0.0741, 0.137], ["Be", 0.7307, 0.0934, 0.4748], ["O", 0.12, 0.7994, 0.9768]]}, "structure_after_r2scan": {"lattice_angstrom": [[11.332, 0.053, 0.187], [0.053, 11.121, -0.121], [0.187, -0.121, 11.255]], "sites_fractional": [["O", 0.1273, 0.7716, 0.5194], ["O", 0.5433, 0.9401, 0.2678], ["Ca", 0.9432, 0.1406, 0.9289], ["Be", 0.8259, 0.7013, 0.5235], ["O", 0.376, 0.8245, 0.8362], ["Be", 0.5641, 0.7178, 0.9883], ["O", 0.8758, 0.6465, 0.6345], ["O", 0.3632, 0.443, 0.079], ["O", 0.1798, 0.1272, 0.4587], ["O", 0.4917, 0.7927, 0.0884], ["Ca", 0.1984, 0.736, 0.3287], ["O", 0.5397, 0.557, 0.5827], ["O", 0.8917, 0.6851, 0.9796], ["Be", 0.19, 0.2309, 0.3453], ["Be", 0.5434, 0.9579, 0.6357], ["Be", 0.6361, 0.203, 0.0141], ["Ca", 0.2837, 0.3671, 0.9031], ["O", 0.117, 0.2014, 0.8643], ["Be", 0.3007, 0.9465, 0.2288], ["O", 0.6991, 0.7168, 0.4967], ["Be", 0.3661, 0.5541, 0.3291], ["Be", 0.8449, 0.4907, 0.1293], ["O", 0.1298, 0.4223, 0.7797], ["Be", 0.3347, 0.6868, 0.864], ["O", 0.5624, 0.1034, 0.0709], ["Be", 0.0637, 0.2934, 0.7781], ["Be", 0.9363, 0.5367, 0.5639], ["O", 0.1684, 0.0255, 0.0255], ["Be", 0.1837, 0.1973, 0.5793], ["O", 0.5365, 0.1706, 0.3256], ["Ca", 0.2196, 0.6198, 0.6327], ["Be", 0.4608, 0.2737, 0.3904], ["O", 0.4334, 0.623, 0.7784], ["O", 0.7366, 0.0503, 0.333], ["Be", 0.8409, 0.9363, 0.8297], ["O", 0.4573, 0.3797, 0.7386], ["Be", 0.8868, 0.9988, 0.6373], ["O", 0.9139, 0.3204, 0.8101], ["O", 0.4017, 0.9756, 0.6424], ["Be", 0.7058, 0.3417, 0.1551], ["O", 0.3324, 0.2844, 0.3601], ["Be", 0.5942, 0.6949, 0.5792], ["Be", 0.3509, 0.0894, 0.7085], ["O", 0.6163, 0.7067, 0.2629], ["Be", 0.5491, 0.8083, 0.2115], ["O", 0.2923, 0.2042, 0.0124], ["Ca", 0.999, 0.4908, 0.9282], ["O", 0.7347, 0.4573, 0.2168], ["O", 0.7534, 0.2324, 0.2163], ["Be", 0.239, 0.115, 0.1094], ["Be", 0.117, 0.4997, 0.4161], ["Ca", 0.4149, 0.2682, 0.1428], ["Be", 0.6521, 0.8604, 0.7675], ["Be", 0.5009, 0.0463, 0.1813], ["Be", 0.1557, 0.0031, 0.3996], ["O", 0.8789, 0.6241, 0.1994], ["Be", 0.6778, 0.1983, 0.329], ["O", 0.3125, 0.0512, 0.8301], ["Be", 0.2612, 0.392, 0.4377], ["Be", 0.8343, 0.1211, 0.2396], ["Be", 0.7897, 0.3397, 0.8774], ["O", 0.5949, 0.7847, 0.8745], ["Be", 0.0986, 0.847, 0.6331], ["O", 0.8418, 0.0549, 0.7567], ["O", 0.9063, 0.9288, 0.9443], ["Ca", 0.688, 0.5514, 0.3815], ["O", 0.1553, 0.1572, 0.2251], ["O", 0.8027, 0.4438, 0.9914], ["O", 0.6069, 0.3402, 0.0614], ["Be", 0.1757, 0.8934, 0.0466], ["Be", 0.9692, 0.7898, 0.9283], ["Be", 0.5973, 0.0266, 0.3614], ["Be", 0.9083, 0.7701, 0.7013], ["O", 0.8594, 0.0706, 0.5283], ["O", 0.3161, 0.1933, 0.6322], ["Be", 0.6614, 0.455, 0.9695], ["Be", 0.0061, 0.8325, 0.4758], ["O", 0.8537, 0.461, 0.4875], ["Ca", 0.5348, 0.5415, 0.161], ["O", 0.3629, 0.0539, 0.1748], ["Ca", 0.9273, 0.36, 0.3205], ["Be", 0.481, 0.5173, 0.7099], ["Ca", 0.7483, 0.8368, 0.3288], ["Be", 0.6142, 0.2524, 0.5591], ["O", 0.6144, 0.5899, 0.9914], ["O", 0.9442, 0.1573, 0.3275], ["O", 0.9609, 0.8816, 0.6126], ["O", 0.7099, 0.2335, 0.4626], ["Be", 0.8934, 0.9491, 0.0813], ["Be", 0.0263, 0.1226, 0.2154], ["Be", 0.5903, 0.3375, 0.7611], ["Be", 0.1343, 0.4018, 0.6377], ["O", 0.7245, 0.1977, 0.9061], ["O", 0.2026, 0.6538, 0.8347], ["O", 0.6735, 0.4191, 0.8278], ["Ca", 0.8677, 0.2808, 0.612], ["Be", 0.132, 0.7775, 0.8243], ["Ca", 0.7542, 0.6349, 0.8466], ["O", 0.788, 0.8284, 0.7623], ["Be", 0.3096, 0.9165, 0.7599], ["O", 0.6497, 0.2306, 0.6875], ["Be", 0.2918, 0.5574, 0.0968], ["O", 0.1302, 0.3578, 0.3866], ["O", 0.0015, 0.7537, 0.7935], ["Be", 0.8653, 0.7236, 0.1086], ["Ca", 0.4693, 0.9743, 0.9389], ["O", 0.1849, 0.8691, 0.7286], ["O", 0.1449, 0.5676, 0.0741], ["O", 0.2669, 0.9307, 0.3599], ["O", 0.9721, 0.4235, 0.1359], ["O", 0.3503, 0.6369, 0.2205], ["Be", 0.4878, 0.7563, 0.78], ["O", 0.8511, 0.8509, 0.1586], ["Be", 0.3774, 0.3219, 0.6292], ["O", 0.5603, 0.8024, 0.6625], ["O", 0.9116, 0.7395, 0.4164], ["Be", 0.9488, 0.0599, 0.4206], ["Be", 0.0538, 0.5261, 0.1714], ["O", 0.0574, 0.5724, 0.3104], ["O", 0.0703, 0.5089, 0.5589], ["O", 0.3235, 0.6666, 0.0044], ["Be", 0.4936, 0.462, 0.4933], ["Be", 0.2158, 0.1194, 0.9201], ["Ca", 0.3783, 0.0569, 0.4638], ["O", 0.076, 0.2662, 0.6317], ["O", 0.6013, 0.0168, 0.5062], ["O", 0.0304, 0.9498, 0.3971], ["O", 0.612, 0.0014, 0.7629], ["O", 0.2566, 0.8437, 0.1477], ["O", 0.4843, 0.4867, 0.3603], ["O", 0.2592, 0.5424, 0.4122], ["O", 0.2768, 0.4051, 0.5812], ["Be", 0.1818, 0.6701, 0.9809], ["O", 0.497, 0.3197, 0.5193], ["Be", 0.9438, 0.6487, 0.3134], ["Be", 0.3593, 0.7459, 0.1128], ["Be", 0.7004, 0.1181, 0.78], ["O", 0.9243, 0.0766, 0.1314], ["Be", 0.7321, 0.0876, 0.4771], ["O", 0.1089, 0.797, 0.9762]]}, "run_times": ["r²SCAN and HSE06 on the channel's crystal in our DFT code (8 atoms): 8 s on 16 vCPUs (Intel Xeon).", "melt, quench and vibrations of the glass with PET-MAD, 6 runs (140 atoms): 3,259 to 3,613 s each on 4 vCPUs (AMD EPYC).", "r²SCAN relaxation of the glass in our DFT code, 6 runs (140 atoms): 120 to 426 s each on 16 vCPUs (AMD EPYC, Intel Xeon).", "levels of the glass in our DFT code, once with HSE06 and twice with dielectric-dependent PBE0, 6 runs (140 atoms): 151 to 317 s each on 16 vCPUs (AMD EPYC, Intel Xeon).", "melt and quench of the insulator on the channel with PET-MAD, 10 runs (310 atoms): 1,096 to 2,112 s each on 16 vCPUs (AMD EPYC, Intel Xeon).", "r²SCAN relaxation of the stack in our DFT code, 10 runs (406 atoms): 136 to 424 s each on 16 vCPUs (AMD EPYC, Intel Xeon)."]}